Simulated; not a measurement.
{"formula": "YPdSi3", "space_group": "P2/m", "property": "plasma frequency and Fermi velocity", "method": {"name": "r²SCAN", "program": "The DFT code and BoltzTraP2 26.3.1", "known_error": "In our tests on 28 metals, its plasma frequencies missed the measured ones by 13% in the median and were mostly too high, most of all in the magnets Fe and FeSn, at 1.7 and 2.6 times the measured."}, "notes": ["BoltzTraP2 interpolated the bands from 2398 irreducible k-points. The sums over the Fermi surface are at 300 K, without spin–orbit coupling. The plasma frequency is Drude's, unscreened. All electrons are taken to have one mean free path λ, which isn't calculated. Correlations that make electrons heavier are left out."], "values": {"plasma_frequency_eV": 3.82, "rms_fermi_velocity_1e5_m_per_s": 6.71, "resistivity_times_mean_free_path_1e-16_ohm_m2": 24.1, "lowest_plasma_frequency_eV": 2.47, "highest_plasma_frequency_eV": 4.59, "resistivity_times_mean_free_path_along_best_axis_1e-16_ohm_m2": 17.4, "resistivity_times_mean_free_path_along_worst_axis_1e-16_ohm_m2": 53.2}, "structure": {"cell": {"a": 4.107, "b": 4.015, "c": 11.001, "beta": 100.65}, "sites": [["Y", "2m", 0.1713, 0, 0.3404], ["Pd", "2n", 0.3618, 0.5, 0.7771], ["Si", "2m", 0.4738, 0, 0.1046], ["Si", "2n", 0.0716, 0.5, 0.1081], ["Si", "2n", 0.2786, 0.5, 0.5572]], "relaxed_in": "r²SCAN", "starting_structure": "a calculated one from the Alexandria database"}, "ground_state": {"method": "r²SCAN", "program": "dft", "energy_above_hull_meV_per_atom": 42, "magnetic_order": "none"}, "notes_on_the_results": {"notes": ["The plasma frequency is 4.59 eV along b, 4.08 at 5° from the normal to the bc plane and 2.47 at 5° from c, with a root mean square of 3.82. On their own k-mesh, these sums have 0.22 states per eV and atom at the Fermi level.", "The resistivity times λ is 17.4 × 10⁻¹⁶ Ω m² along b, 20.9 at 5° from the normal to the bc plane and 53.2 at 5° from c, with a harmonic mean of 24.1."]}, "run_times": {"this_property": ["r²SCAN single point with band energies, 8 runs (10 atoms, 240 k-points): from 9 s (bands at 127 k-points) to 25 s (bands at 1,199 k-points) on 16 vCPUs (AMD EPYC), summing to 1.9 min.", "BoltzTraP2, band interpolation and Boltzmann transport, 4 runs (10 atoms, 5 bands): from 4 s (127 irreducible k-points) to 31 s (2,398 irreducible k-points) on 4 vCPUs (AMD EPYC), summing to 46 s.", "Together these used 34 vCPU-minutes."]}}